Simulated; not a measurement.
{"formula": "Zn2PN3", "space_group": "Cmc2_1", "property": "shifts of the vibrations at Γ with pressure", "method": {"name": "harmonic modes at Γ, from force constants by perturbation theory in r²SCAN, in cells with 2% less and more volume, with the shape and atoms relaxed", "program": "The DFT code, with our own scripts for the modes and their slopes", "known_error": "In our tests on 14 insulators without moments, half of 62 measured slopes, all under 10 cm⁻¹ per GPa, were met within 0.4, and nine in ten within 1.1."}, "notes": ["A Grüneisen parameter is −d ln ν/d ln V, and a slope is that times the frequency over the bulk modulus, both at zero pressure and 0 K.", "In our tests, two codes' Grüneisen parameters differed by up to 0.15 for lines above 170 cm⁻¹, and mostly by up to 0.4 for those from 90 to 150, and none under 90 was compared. For a line near 90 cm⁻¹ that pressure softens fast, they were −5.9 and −4.4.", "Polar modes are taken at their transverse frequencies.", "The remaining notes are on the crystal's structure and ground state.", "The gap in r²SCAN is typically 20 to 30% too narrow, by our tests."], "values": {"highest_mode_slope_cm-1_per_GPa": 5.0, "highest_mode_gruneisen_parameter": 0.99, "least_gruneisen_parameter_of_modes_from_50_cm-1": 0.4, "modes": [{"frequency_cm-1": 131, "symmetry": "A2", "allowed_in": "Raman", "gruneisen_parameter": 0.8, "slope_cm-1_per_GPa": 0.5, "kinetic_energy_and_motion": "Zn 91%"}, {"frequency_cm-1": 141, "symmetry": "A1", "allowed_in": "Raman and infrared", "gruneisen_parameter": 0.4, "slope_cm-1_per_GPa": 0.3, "kinetic_energy_and_motion": "Zn 88%"}, {"frequency_cm-1": 199, "symmetry": "A1", "allowed_in": "Raman and infrared", "gruneisen_parameter": 1.45, "slope_cm-1_per_GPa": 1.5, "kinetic_energy_and_motion": "Zn 98%"}, {"frequency_cm-1": 264, "symmetry": "A1", "allowed_in": "Raman and infrared", "gruneisen_parameter": 1.57, "slope_cm-1_per_GPa": 2.1, "kinetic_energy_and_motion": "P 40%, Zn 34%, N 27%"}, {"frequency_cm-1": 412, "symmetry": "A1", "allowed_in": "Raman and infrared", "gruneisen_parameter": 1.46, "slope_cm-1_per_GPa": 3.1, "kinetic_energy_and_motion": "N 54%, P 34%"}, {"frequency_cm-1": 526, "symmetry": "A1", "allowed_in": "Raman and infrared", "gruneisen_parameter": 0.89, "slope_cm-1_per_GPa": 2.4, "kinetic_energy_and_motion": "N 67%, P 31%"}, {"frequency_cm-1": 611, "symmetry": "A1", "allowed_in": "Raman and infrared", "gruneisen_parameter": 1.39, "slope_cm-1_per_GPa": 4.4, "kinetic_energy_and_motion": "N 68%, P 31%; stretches P–N"}, {"frequency_cm-1": 649, "symmetry": "A1", "allowed_in": "Raman and infrared", "gruneisen_parameter": 0.93, "slope_cm-1_per_GPa": 3.1, "kinetic_energy_and_motion": "N 81%, P 18%"}, {"frequency_cm-1": 852, "symmetry": "A1", "allowed_in": "Raman and infrared", "gruneisen_parameter": 1.28, "slope_cm-1_per_GPa": 5.6, "kinetic_energy_and_motion": "N 91%; stretches P–N"}, {"frequency_cm-1": 991, "symmetry": "A1", "allowed_in": "Raman and infrared", "gruneisen_parameter": 0.99, "slope_cm-1_per_GPa": 5.0, "kinetic_energy_and_motion": "N 82%, P 18%; stretches P–N"}], "other_modes_as_cm-1_and_gruneisen_parameter": [[160, 1.0], [167, 1.1], [179, 1.37], [198, 1.11], [202, 1.49], [212, 0.97], [291, 2.12], [303, 1.92], [388, 1.4], [435, 1.37], [481, 1.54], [505, 1.1], [532, 1.22], [557, 1.13], [567, 1.05], [601, 1.05], [623, 0.82], [640, 0.71], [708, 1.27], [869, 1.28], [943, 1.01], [974, 1.15], [976, 1.14]], "bulk_modulus_GPa": 196, "percent_change_of_axes_for_1_percent_of_volume": {"a": 0.34, "b": 0.34, "c": 0.32}}, "structure": {"cell": {"a": 9.329, "b": 5.448, "c": 4.931}, "sites": [["Zn", "8b", 0.1649, 0.1593, 0], ["P", "4a", 0, 0.3401, 0.4871], ["N", "4a", 0, 0.3811, 0.8335], ["N", "8b", 0.1445, 0.1958, 0.4043]], "relaxed_in": "r²SCAN", "starting_structure": "a calculated one from the Materials Project"}, "ground_state": {"method": "r²SCAN", "program": "dft", "energy_above_hull_meV_per_atom": 0, "magnetic_order": "none"}, "notes_on_the_results": {"notes": ["A separate calculation of its harmonic spectrum, by frozen waves, found no imaginary mode at its own wavevectors."]}, "run_times": {"this_property": ["r²SCAN relaxation in a fixed cell, 6 runs (12 atoms, 300 k-points): from 10 s (2 steps) to 38 s (7 steps) on 16 vCPUs (AMD EPYC), summing to 2.2 min.", "r²SCAN DFPT Γ-point phonons with their ground state, 3 runs (12 atoms, 72 k-points): 57 to 85 s each on 16 vCPUs (AMD EPYC), summing to 3.7 min.", "Together these used 93 vCPU-minutes."]}}